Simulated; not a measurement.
{"fragment": "CuCp", "formula": "CuC5H5", "abbreviations": {"Cp": "cyclopentadienyl, C5H5"}, "face": "θ-CuAl₂(001)", "about": "Part of a network of reactions for the thermal atomic layer deposition of CuAl2 on itself. The slab was cut from the crystal at rev-vdW-DF2's lattice (a = 6.044, c = 4.870 Å), and is 7.1 Å thick, with its lowest 55% of atoms held and Al outermost. In rev-vdW-DF2 it had the lowest surface energy of 29 endings of 9 low-index faces that aren't polar, each in its smallest cell, at chemical potentials midway between those of the film's equilibria with its two neighbouring solids. In rev-vdW-DF2's tests of this slab with Cl, CO and an adatom, a finer k-mesh than the energies' moved an energy of adsorption by up to 0.07 eV (5.8%), a wider cell (where the site was the same) by 0.02 eV (1.8%), and more held layers by 0.10 eV (8.0%), where the percentages are of those energies' mean size. The film is taken to be this form of the crystal, though it may grow in another, or be amorphous.", "method": "Plane-wave PAW DFT. rev-vdW-DF2 made the structures and vibrations, from starts that learned potentials proposed, and r²SCAN+rVV10, optB88-vdW and RPBE are single points on those structures. optB88-vdW is close kin to rev-vdW-DF2, so their agreement shows little, and RPBE has no dispersion, so it binds large fragments too weakly. A star marks what is adsorbed. Each fragment is alone in its cell on a clean face, where a film that grows is crowded and rough. Energies are electronic, with no zero-point energy unless they say so. The slab is Al64Cu24, with its lowest 48 atoms held, in a cell of 1.46 nm² by 25 Å, with a dipole correction. Its k-mesh is 3×3 for structures and 3×3 for energies, which are extrapolated from a Gaussian smearing of 0.2 eV. Each energy had a search for lower electronic states. rev-vdW-DF2's also tested for a magnet, and the other methods have spin only where it found one. Free molecules and solids were relaxed in rev-vdW-DF2 too, in cells and meshes of their own, and each method has one cutoff for them and the slab. Atoms count as bonded within 1.22 times the sum of their covalent radii plus 0.1 Å, and hollows of different stacking aren't told apart. Wavenumbers are with the slab held still, so by the reduced mass the stretch of a bond to one of its atoms is too low, by up to about half where that atom is much the lighter.", "search": "The learned potential PET-MAD relaxed 112 starts, which were made by docking it at random sites. It then tried 96 changes to the lowest. Another learned potential relaxed 144 more starts. DFT relaxed 3 of the proposed structures.", "known_errors": ["Against 9 binding energies of H, O and small molecules on Ru, Rh and Ir, derived from measurements, the mean absolute error was 0.33 eV (29% of the mean size) in rev-vdW-DF2, 0.49 (43%) in r²SCAN+rVV10, 0.33 (29%) in optB88-vdW and 0.29 (25%) in RPBE. In rev-vdW-DF2, all of them were too strong. RPBE's error is mostly that of NH₃ and two alkanes, which it binds too weakly or not at all. In rev-vdW-DF2, 7 differences between them of over 0.2 eV (0.61 on average) were 25% off, and 100% had the right sign. So rev-vdW-DF2 missed our pass mark (0.2 eV and 25%, with differences under 50% off and 85% right in sign). Trends between faces are barely tested. No measured case had a halogen, a precursor or a large ligand, or was on Mo or a compound.", "In all 26 whole reactions that were checked against tabulated enthalpies (of metal halides, carbonyls and RuO₄), all four methods put the way from the gaseous precursor to the film too far uphill, by a mean 1.6 to 1.9 eV a molecule (47% to 57% of the mean size). Their spread doesn't show this error, and how it's shared among the steps is unknown.", "A random 75 early fragments were searched again, about three times as hard and from another seed. In rev-vdW-DF2 that found a state over 0.1 eV lower (3% of a mean formation energy) in 6 of them, by at most 0.8 eV. The larger ones among them had had about 50 to 65 starts on PET-MAD, where later ones have 112."], "formation_energy_eV": {"reaction": "Cu(solid) + 5 CH4(g) → Cu(Cp)* + 7.5 H2(g)", "rev-vdW-DF2": 5.32, "r²SCAN+rVV10": 6.0, "optB88-vdW": 5.25, "RPBE": 6.23, "range": "0.98 eV, 17% of their mean size (0.75 eV without RPBE)", "signs": "agree"}, "in_rev-vdW-DF2": {"bonded": "Cu to 3 Al", "bonds_to_the_slab_Å": {"Cu1–Al(s)": [2.4, 2.4, 2.55]}, "own_bonds_Å": {"Cu1–C2": 2.23, "Cu1–C4": 2.25, "C2–C4": 1.43, "Cu1–C6": 2.22, "C4–C6": 1.43, "Cu1–C8": 2.18, "C6–C8": 1.43, "Cu1–C10": 2.19, "C2–C10": 1.43, "C8–C10": 1.43}, "bader_charge_e": -1.13, "bader_charges_e": {"Cu1": -0.81, "C2": -0.11, "C4": -0.11, "C6": -0.11, "C8": -0.12, "C10": -0.12}, "work_function_eV": {"clean": 4.06, "with_it": 3.98}, "largest_move_of_a_slab_atom_Å": 0.44, "wavenumbers_cm-1": "34 43 46 94 118 126 217 220 311 583 585 766 771 775 824 825 863 865 993 994 1039 1040 1107 1244 1321 1322 1409 1409 3125 3130 3142 3143 3153", "poses_and_their_eV_above_it_on_the_structures_mesh": [["Cu to 3 Al", 0.0], ["Cu to 4 Al and 1 Cu; C to 1 Al (×3)", 0.04], ["Cu to 4 Al and 1 Cu", 0.13]], "structure_Å": "Cu1 0.00 0.00 1.84; C2 1.22 -0.34 3.67; H3 2.24 -0.73 3.66; C4 0.86 1.04 3.64; H5 1.54 1.88 3.59; C6 -0.56 1.12 3.67; H7 -1.15 2.04 3.66; C8 -1.08 -0.21 3.72; H9 -2.13 -0.49 3.78; C10 0.03 -1.11 3.72; H11 -0.03 -2.20 3.77; Al(s) 1.43 -0.58 0.01; Al(s) -1.42 -1.42 0.27; Al(s) -0.58 1.43 0.00"}, "run_times": ["a search for a fragment's poses with the learned potential PET-MAD (99 atoms): 924 s on 16 vCPUs (Intel Xeon).", "relaxations with a learned potential, and not DFT (99 atoms): 21 s on one shared H100.", "rev-vdW-DF2 relaxation of a slab, 4 runs (88 to 99 atoms): 45 to 1,757 s each on 16 vCPUs (AMD EPYC, Intel Xeon).", "rev-vdW-DF2 single point on a slab, with a search for lower electronic states, 4 runs (88 to 99 atoms): 29 to 748 s each on 16 vCPUs (AMD EPYC, Intel Xeon).", "r²SCAN+rVV10 single point on a slab, with a search for lower electronic states, 2 runs (88 to 99 atoms): 111 to 112 s each on 16 vCPUs (AMD EPYC).", "optB88-vdW single point on a slab, with a search for lower electronic states, 2 runs (88 to 99 atoms): 32 to 227 s each on 16 vCPUs (AMD EPYC, Intel Xeon).", "RPBE single point on a slab, with a search for lower electronic states, 2 runs (88 to 99 atoms): 34 to 95 s each on 16 vCPUs (AMD EPYC, Intel Xeon).", "rev-vdW-DF2 force constants of an adsorbate by finite differences in the DFT code, 2 runs (99 atoms): 711 to 3,053 s each on 16 vCPUs (AMD EPYC, Intel Xeon)."]}